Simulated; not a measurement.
{"formula": "Ca2HfS4", "space_group": "Pbam", "property": "refractive index and optical absorption", "method": {"name": "r²SCAN by independent particles, moved to HSE06's gap, without excitons, local fields, phonons or spin–orbit coupling", "program": "dft", "known_error": "In our tests on 54 crystals with direct gaps over 1.2 eV, it missed the refractive index measured below the gap by 3% on average, while Abbe numbers were about a quarter too high, and absorption near the edge was often only half the measured."}, "notes": ["The onsets share the error of HSE06's gap. In our tests on 150 semiconductors to which it gave 1 to 4 eV, HSE06 missed the measured gap by 0.3 eV on average, and was up to about 1 eV too narrow in ionic ones.", "The remaining notes are on the crystal's structure and ground state.", "The gap in r²SCAN is typically 20 to 30% too narrow, by our tests."], "caution": "The crystal's structure or ground state is in some doubt; see the notes after the results.", "structure": {"cell": {"a": 6.993, "b": 11.729, "c": 3.864}, "sites": [["Ca", "4g", 0.0939, 0.3171, 0], ["Hf", "2b", 0, 0, 0.5], ["S", "4g", 0.2357, 0.0458, 0], ["S", "4h", 0.1208, 0.7979, 0.5]], "relaxed_in": "r²SCAN", "starting_structure": "a calculated one from the Alexandria database"}, "values": {"refractive_index_at_long_wavelengths": 2.4, "electronic_permittivity": 5.78, "refractive_index_at_589_nm": 2.56, "refractive_index_at_589_nm_by_polarisation": {"along a": 2.52, "along b": 2.52, "along c": 2.65}, "birefringence_at_long_wavelengths": 0.083, "birefringence_at_589_nm": 0.136, "abbe_number": null, "onset_of_direct_absorption_at_1_per_μm_eV": 2.8, "onset_above_band_gap_eV": 0.44, "onset_of_direct_absorption_at_10_per_μm_eV": 3.84, "direct_absorption_at_589_nm_per_μm": 0, "efficiency_of_an_ideal_solar_cell_0.5_μm_thick_by_direct_absorption_percent": 6.5}, "ground_state": {"method": "r²SCAN", "program": "dft", "energy_above_hull_meV_per_atom": 24, "magnetic_order": "none"}, "notes_on_the_results": {"notes": ["Every transition is moved up by 0.57 eV, which makes the least direct gap 2.35 eV, as in HSE06. That is also its band gap.", "The transition across r²SCAN's least direct gap, at Γ, is forbidden or nearly so: its Kane energy 2|p|²/m is under 0.01 eV. The first transition at that point whose mean Kane energy is 1 eV or more lies 1.09 eV higher.", "Direct absorption that is under 1 per μm, but can still matter in a thick piece, begins at the least direct gap of 2.35 eV.", "Some polarisation reaches 1 per μm at 2.77 eV, and at 3.61 eV all of them do, a spread of 0.84 eV. By axis, it is first reached at 2.84 eV along a, 3.61 eV along b and 2.77 eV along c.", "Up to 9 eV, the mean ε₂, smoothed by 0.1 eV, has peaks of 1.4 at 3.3 eV, 8.8 at 4.4 eV and 7.8 at 7.4 eV.", "The mean index rises by 0.1539 from 656 to 486 nm, for an Abbe number of 10.2, which doesn't count, since the crystal absorbs at or near those wavelengths.", "Sunlight (AM1.5G) offers 8.1 mA/cm² above the band gap of 2.35 eV, of which a film 500 nm thick on a mirror, with no reflection at its front, absorbs 3.5. With only the radiative loss of a perfect absorber with that gap, a film's efficiency would be 6.5%.", "The remaining notes are on the crystal's structure and ground state.", "Another structure of this formula, one built by analogy with a form of Sc₂HfS₄, in space group Cmmm, lies 20 meV per atom below the crystal."]}, "run_times": {"this_property": ["HSE06 single point with band energies (14 atoms, 30 k-points, bands at 3 k-points): 17 s on 16 vCPUs (AMD EPYC).", "r²SCAN single point with independent-particle optics (14 atoms, 60 k-points, 30-point k-mesh for the optics, 160 bands, k·p interpolation between the k-points): 85 s on 4 vCPUs (Intel Xeon).", "r²SCAN single point with independent-particle optics (14 atoms, 60 k-points, 1 k-point for the optics, 54 empty bands): 28 s on 4 vCPUs (Intel Xeon).", "Together these used 12 vCPU-minutes."]}}